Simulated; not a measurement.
{"formula": "Ni3(P2O7)2", "space_group": "P2_1/c", "property": "magnetic ground state among collinear orders", "method": {"name": "r²SCAN+U (U = 2.4 eV on Ni)", "program": "dft", "known_error": "On oxides and halides with a U in our tests, it told rightly whether a magnet has a net moment or is an antiferromagnet in 158 of 184, missed measured ordered moments by 0.3 μB on average, and gave an order to 10 of 11 that really have none. Its competing phases and elements may have used any of our builds. Put on one zero, their energies agreed within 0.13 meV per atom in nine of ten, but about one magnetic run in fifty ended in another state."}, "notes": ["The moments are spins alone, and a site's is that within a sphere whose radius is about 0.4 of its atom's shortest bond.", "A label such as Ni1 counts that element's sites, in the structure's order.", "The polarisation is averaged over about 0.1 eV."], "caution": "Some of these results are doubtful; see the notes after them.", "structure": {"cell": {"a": 6.989, "b": 7.823, "c": 9.256, "beta": 110.27}, "sites": [["Ni", "2a", 0, 0, 0], ["Ni", "4e", 0.1869, 0.1261, 0.5224], ["P", "4e", 0.1092, 0.7165, 0.8012], ["P", "4e", 0.4044, 0.0463, 0.2948], ["O", "4e", -0.0096, 0.7168, 0.6257], ["O", "4e", 0.026, 0.5834, 0.8877], ["O", "4e", 0.1408, 0.6138, 0.3775], ["O", "4e", 0.2777, 0.1189, 0.1386], ["O", "4e", 0.3212, 0.6422, 0.8045], ["O", "4e", 0.3823, 0.1515, 0.4271], ["O", "4e", 0.371, 0.5178, 0.1811]], "relaxed_in": "r²SCAN+U (U = 2.4 eV on Ni)", "starting_structure": "a calculated one from the Alexandria database"}, "values": {"magnetic_order": "ferromagnetic", "kind_of_order_is_decided_in_this_method": false, "net_moment_μB_per_formula_unit": 4.0, "magnetisation_T": 0.2, "site_moments_μB": {"Ni1": 1.63, "Ni2": 1.32, "O6": -0.09, "O7": -0.1}, "spin_polarisation_at_fermi_level_percent": 100, "whole_band_gap_of_the_insulating_spin_eV": 3.03, "list_of_orders": [{"order": "spins opposed in none of the Ni1–Ni2 pairs at 3.18 Å, all at 4.66 Å, all of the Ni2–Ni2 pairs at 4.94 Å and all at 5.01 Å", "energy_meV_per_magnetic_atom": -0.2}, {"order": "parallel spins", "energy_meV_per_magnetic_atom": 0}, {"order": "spins opposed in none of the Ni1–Ni2 pairs at 3.18 Å, all at 4.66 Å, none of the Ni2–Ni2 pairs at 4.94 Å and all at 5.01 Å", "energy_meV_per_magnetic_atom": 3.2}, {"order": "spins opposed in all of the Ni1–Ni2 pairs at 3.18 Å, none at 4.66 Å, none of the Ni2–Ni2 pairs at 4.94 Å and all at 5.01 Å", "energy_meV_per_magnetic_atom": 24}]}, "ground_state": {"method": "r²SCAN+U", "program": "dft", "energy_above_hull_meV_per_atom": 91}, "notes_on_the_results": {"notes": ["By their coarse meshes of k-points, the list's energies can be several meV off.", "The magnetic order is undecided, since the lowest states are too close to rank with confidence. One of them has opposed spins and no net moment, and the values are for another.", "This is the lowest state found from 30 collinear starts. The list's distances and energies, per Ni, are from rougher runs with fewer k-points, on one structure close to the final one. With the two compared states relaxed and with the full k-points, the best other state lies 0.2 meV per Ni higher. The list leaves out further states, from +3.3 up.", "The electrons with a U may settle in several states, and this is the lowest that a search found in this cell.", "It is a half-metal, with its gap in the minority spin.", "The crystal comes out as a metal with its U, which suits insulators: a U favours moments, and an order of charges or orbitals that would open a gap can be missed."]}}